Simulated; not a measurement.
{"material": "Pm-3m Pd₃Sn(100) on Pm-3m Cu₃Au(100)", "family": "joints between two conductors", "design": {"substrate": "Cu3Au", "film": "Pd3Sn", "fit": 1}, "method": "One abrupt interface between two stoichiometric slabs in vacuum, at 0 K, with the film strained to the substrate. Each crystal was relaxed beforehand in r²SCAN+rVV10 in VASP. The learned potential PET-MAD ranked its faces and endings, and with D3 chose the arrangement, and but for a ferromagnet set the film's thinning and inner displacements and each slab's far face, which DFT holds as they are. r²SCAN+rVV10 in our DFT code (PAW, 480 eV, dipole correction) relaxed up to 6 Å on each side of the interface, and the same atoms of each slab alone, for up to three pairs of endings. The values are those of the pair with the highest work of separation less what its two cuts cost in the potential.", "check_against_measurements": {"summary": "The works were compared with published values for 30 pairs. The 6 pairs of solid elements, whose values rest on estimated surface energies, were 0.27 J/m² off (root mean square), but the 24 of a metal on a carbide, nitride or boride, mostly measured as liquid drops and then raised by 28% (the median by which the solid metals' calculated surface energies exceed their liquids' measured surface tensions), were 1.3 J/m² too high on average, and their differences hardly beat predicting none (1.15 against 1.26 J/m²). The work functions of 41 faces, nearly all of elements, were 0.31 eV off, and 0.11 eV too low on average. Works between other compounds, and the distance, are unchecked. About a fifth of the library was added after this comparison: most of its magnets, ordered alloys and semimetals, every crystal of over 24 atoms, and those with Pr, Nd or a noble gas.", "properties": {"work of separation": {"bar": "missed, with an error in a change of 1.18 J/m², against a bar of 0.45 and 1.44 for predicting no change", "least_change_taken_as_resolved": "1.45 J/m²"}, "contact potential": {"bar": "missed, with an error in a change of 0.41 eV, against a bar of 0.30 and 0.82 for predicting no change", "least_change_taken_as_resolved": "0.45 eV"}}}, "known_limit": "Where a line on other endings gives only their values, their warnings weren't printed. Such an ending may have a field, charge in its bands, next to no gap or rearranged atoms, as about half of those in a test of junctions did.", "warnings": ["Nothing tests whether the two crystals would react, or whether this interface could be grown. Other faces, endings or oxygen contents can give very different values."], "substrate": {"formula": "Cu3Au", "space_group": "Pm-3m", "lattice_lengths_A": [3.726, 3.726, 3.726], "face": "(100)", "cells_in_the_ending": 1, "outer_planes_before_relaxing": "Cu₂, CuAu at 1.9 Å", "bare_work_function_eV": 4.57}, "film": {"formula": "Pd3Sn", "space_group": "Pm-3m", "lattice_lengths_A": [3.993, 3.993, 3.993], "face": "(100)", "cells_in_the_ending": 1, "outer_planes_before_relaxing": "Pd₂, PdSn at 2.0 Å", "bare_work_function_eV": 5.03}, "fit": "4 cells of Pd₃Sn(100) on 5 of Cu₃Au(100), with [001] along [012], in 69.4 Å² and 128 atoms; the film is strained by +4.3% and +4.3% in the plane and −5.0% along its normal", "values": {"work_of_separation_J_per_m2": 3.51, "shortest_distance_across_A": 2.48, "contact_potential_eV": 0.46}, "standard_errors": {}, "definitions": {"work_of_separation_J_per_m2": "The energy to part the interface into two relaxed slabs, with the film still strained.", "shortest_distance_across_A": "The shortest distance between an atom of the substrate and one of the film.", "contact_potential_eV": "The film's work function less the substrate's, on the bare faces that join."}, "search": ["the learned potential PET-MAD, with D3's dispersion, relaxed 32 placings of 4 pairs of endings, and has a work of separation of 3.72 J/m² for this one", "Cu₃Au ends, before relaxing and in one cell of its face, in Cu₂, CuAu at 1.9 Å", "Pd₃Sn ends, before relaxing and in one cell of its face, in Pd₂, PdSn at 2.0 Å"], "other_endings": ["in the same DFT with Cu₃Au ending in CuAu, Cu₂ at 1.9 Å, which ranks 0.51 J/m² behind: contact potential +0.13 eV and work of separation 2.99 J/m²", "in the same DFT with Pd₃Sn ending in PdSn, Pd₂ at 2.0 Å, which ranks 0.88 J/m² behind: contact potential −0.41 eV and work of separation 2.63 J/m²"], "bonding": "shortest distance across 2.48 Å (Pd–Cu, the film's atom first); contacts within 1.17 times their covalent radii and 0.7 Å of both atoms' shortest: Pd–Cu 46.1 per nm² at 2.48–2.87 Å", "structure": {"cell_A": [[3.726, 7.452, 0.0], [-7.452, 3.726, 0.0], [0.0, 0.0, 38.4]], "symbols": "Cu Au Cu Cu Cu Au Cu Cu Cu Au Cu Cu Cu Au Cu Cu Cu Au Cu Cu Cu Au Cu Cu Cu Au Cu Cu Cu Au Cu Cu Cu Au Cu Cu Cu Au Cu Cu Cu Au Cu Cu Cu Au Cu Cu Cu Au Cu Cu Cu Au Cu Cu Cu Au Cu Cu Cu Au Cu Cu Cu Au Cu Cu Cu Au Cu Cu Cu Au Cu Cu Cu Au Cu Cu Pd Sn Pd Pd Pd Sn Pd Pd Pd Sn Pd Pd Pd Sn Pd Pd Pd Sn Pd Pd Pd Sn Pd Pd Pd Sn Pd Pd Pd Sn Pd Pd Pd Sn Pd Pd Pd Sn Pd Pd Pd Sn Pd Pd Pd Sn Pd Pd", "substrate_atoms": 80, "positions_from_the_learned_potential_A": [[-1.86, 5.59, 7.17], [-3.73, 3.72, 7.03], [-3.72, 5.59, 8.89], [-1.86, 3.72, 8.89], [-1.86, 5.59, 10.74], [-3.73, 3.73, 10.75], [-3.73, 5.59, 12.59], [-1.86, 3.73, 12.59], [-1.86, 5.59, 14.46], [-3.73, 3.73, 14.46], [-3.72, 5.6, 16.3], [-1.86, 3.73, 16.29], [-1.85, 5.59, 18.15], [-3.69, 3.74, 18.14], [-3.71, 5.64, 19.97], [-1.86, 3.72, 20.12], [-1.86, 9.31, 7.17], [-3.73, 7.45, 7.03], [-3.72, 9.31, 8.89], [-1.86, 7.45, 8.89], [-1.86, 9.31, 10.74], [-3.73, 7.45, 10.75], [-3.73, 9.31, 12.59], [-1.86, 7.45, 12.59], [-1.86, 9.31, 14.46], [-3.73, 7.45, 14.46], [-3.73, 9.31, 16.29], [-1.86, 7.45, 16.31], [-1.86, 9.3, 18.15], [-3.74, 7.48, 18.15], [-3.74, 9.32, 20.12], [-1.89, 7.38, 19.97], [-5.59, 5.59, 7.17], [3.72, 7.45, 7.03], [0.0, 1.86, 8.89], [-5.59, 3.72, 8.89], [-5.59, 5.59, 10.74], [3.72, 7.45, 10.75], [-0.0, 1.86, 12.59], [-5.59, 3.73, 12.59], [-5.59, 5.59, 14.46], [0.0, 0.0, 14.46], [-0.0, 1.85, 16.31], [-5.58, 3.73, 16.3], [-5.59, 5.59, 18.15], [-3.71, 11.14, 18.14], [-0.01, 1.81, 19.96], [-5.53, 3.71, 19.96], [1.86, 5.59, 7.17], [-0.0, 3.72, 7.03], [0.0, 5.59, 8.89], [-5.59, 7.45, 8.89], [1.86, 5.59, 10.74], [-0.0, 3.73, 10.75], [-0.0, 5.59, 12.59], [1.86, 3.73, 12.59], [1.86, 5.59, 14.46], [-0.0, 3.73, 14.46], [-0.0, 5.59, 16.31], [1.85, 3.73, 16.3], [1.87, 5.6, 18.14], [-0.03, 3.71, 18.14], [0.09, 5.56, 19.97], [1.81, 3.74, 19.97], [-1.86, 1.86, 7.17], [-0.0, 7.45, 7.03], [0.0, 9.31, 8.89], [1.86, 7.45, 8.89], [-1.86, 1.86, 10.74], [-0.0, 7.45, 10.75], [-3.73, 1.86, 12.59], [1.86, 7.45, 12.59], [-1.86, 1.86, 14.46], [-0.0, 7.45, 14.46], [-0.0, 9.31, 16.31], [1.86, 7.45, 16.31], [-1.87, 1.86, 18.14], [0.0, 7.45, 18.17], [-0.07, 9.35, 19.97], [1.89, 7.54, 19.97], [-1.84, 3.71, 31.37], [-4.64, 2.78, 31.36], [-3.71, 4.64, 29.54], [-2.78, 1.84, 29.54], [-1.85, 3.7, 27.66], [-4.64, 2.77, 27.62], [-3.73, 4.64, 25.75], [-2.78, 1.82, 25.76], [-1.85, 3.72, 23.85], [-4.62, 2.76, 23.97], [-3.86, 4.05, 21.86], [-2.19, 1.73, 21.87], [0.02, 7.43, 31.37], [-2.78, 6.5, 31.36], [-1.84, 8.37, 29.54], [-0.91, 5.57, 29.54], [0.01, 7.43, 27.66], [-2.78, 6.5, 27.62], [-1.84, 8.36, 25.75], [-0.91, 5.58, 25.75], [-0.0, 7.44, 23.68], [-2.79, 6.49, 23.96], [-1.74, 9.0, 21.85], [-1.53, 5.71, 21.85], [-5.57, 5.57, 31.37], [-0.91, 0.91, 31.36], [0.02, 2.78, 29.54], [-6.5, 3.71, 29.54], [-5.57, 5.57, 27.66], [-0.91, 0.91, 27.62], [0.03, 2.77, 25.75], [-6.5, 3.72, 25.75], [-5.58, 5.58, 23.67], [-0.92, 0.91, 23.97], [0.13, 3.4, 21.85], [-7.13, 3.86, 21.85], [-3.71, 9.29, 31.37], [0.95, 4.64, 31.36], [1.88, 6.5, 29.54], [-4.64, 7.43, 29.54], [-3.71, 9.29, 27.66], [0.95, 4.63, 27.62], [1.86, 6.5, 25.75], [-4.64, 7.41, 25.76], [-3.71, 9.31, 23.84], [0.97, 4.62, 23.96], [1.73, 5.93, 21.87], [-4.04, 7.33, 21.86]], "relaxed_positions_A": [[-1.86, 5.59, 7.17], [-3.73, 3.72, 7.03], [-3.72, 5.59, 8.89], [-1.86, 3.72, 8.89], [-1.86, 5.59, 10.74], [-3.73, 3.73, 10.75], [-3.73, 5.59, 12.59], [-1.86, 3.73, 12.59], [-1.86, 5.59, 14.46], [-3.73, 3.73, 14.46], [-3.73, 5.6, 16.33], [-1.86, 3.73, 16.32], [-1.86, 5.59, 18.21], [-3.7, 3.74, 18.19], [-3.71, 5.63, 20.02], [-1.86, 3.72, 20.17], [-1.86, 9.31, 7.17], [-3.73, 7.45, 7.03], [-3.72, 9.31, 8.89], [-1.86, 7.45, 8.89], [-1.86, 9.31, 10.74], [-3.73, 7.45, 10.75], [-3.73, 9.31, 12.59], [-1.86, 7.45, 12.59], [-1.86, 9.31, 14.46], [-3.73, 7.45, 14.46], [-3.72, 9.31, 16.32], [-1.86, 7.45, 16.34], [-1.86, 9.31, 18.21], [-3.74, 7.48, 18.19], [-3.73, 9.31, 20.17], [-1.89, 7.4, 20.02], [-5.59, 5.59, 7.17], [3.72, 7.45, 7.03], [0.0, 1.86, 8.89], [-5.59, 3.72, 8.89], [-5.59, 5.59, 10.74], [3.72, 7.45, 10.75], [0.0, 1.86, 12.59], [-5.59, 3.73, 12.59], [-5.59, 5.59, 14.46], [0.0, 0.0, 14.46], [0.0, 1.86, 16.34], [-5.58, 3.73, 16.34], [-5.59, 5.59, 18.23], [-3.71, 11.15, 18.19], [-0.01, 1.82, 20.02], [-5.54, 3.71, 20.02], [1.86, 5.59, 7.17], [-0.0, 3.72, 7.03], [0.0, 5.59, 8.89], [-5.59, 7.45, 8.89], [1.86, 5.59, 10.74], [-0.0, 3.73, 10.75], [0.0, 5.59, 12.59], [1.86, 3.73, 12.59], [1.86, 5.59, 14.46], [0.0, 3.73, 14.46], [-0.0, 5.59, 16.34], [1.86, 3.72, 16.33], [1.86, 5.59, 18.21], [-0.03, 3.71, 18.19], [0.06, 5.56, 20.02], [1.82, 3.74, 20.02], [-1.86, 1.86, 7.17], [-0.0, 7.45, 7.03], [0.0, 9.31, 8.89], [1.86, 7.45, 8.89], [-1.86, 1.86, 10.74], [-0.0, 7.45, 10.75], [-3.73, 1.86, 12.59], [1.86, 7.45, 12.59], [-1.86, 1.86, 14.46], [0.0, 7.45, 14.46], [0.0, 9.31, 16.34], [1.86, 7.45, 16.34], [-1.87, 1.86, 18.21], [0.0, 7.45, 18.22], [-0.04, 9.34, 20.02], [1.89, 7.5, 20.02], [-1.85, 3.72, 31.41], [-4.65, 2.79, 31.4], [-3.71, 4.65, 29.58], [-2.78, 1.85, 29.58], [-1.86, 3.71, 27.7], [-4.65, 2.78, 27.66], [-3.73, 4.66, 25.8], [-2.79, 1.84, 25.8], [-1.86, 3.72, 23.87], [-4.65, 2.78, 24.04], [-3.86, 4.01, 21.9], [-2.16, 1.72, 21.92], [0.01, 7.44, 31.41], [-2.79, 6.51, 31.4], [-1.85, 8.38, 29.58], [-0.92, 5.58, 29.58], [0.01, 7.44, 27.7], [-2.78, 6.51, 27.66], [-1.85, 8.36, 25.8], [-0.91, 5.59, 25.79], [0.0, 7.44, 23.7], [-2.79, 6.51, 24.04], [-1.72, 9.02, 21.9], [-1.56, 5.73, 21.91], [-5.58, 5.58, 31.41], [-0.92, 0.92, 31.4], [0.01, 2.79, 29.58], [-6.51, 3.72, 29.58], [-5.58, 5.58, 27.7], [-0.92, 0.92, 27.66], [0.02, 2.77, 25.8], [-6.5, 3.73, 25.8], [-5.59, 5.58, 23.7], [-0.92, 0.92, 24.04], [0.14, 3.44, 21.89], [-7.17, 3.86, 21.89], [-3.71, 9.31, 31.41], [0.94, 4.65, 31.4], [1.87, 6.51, 29.58], [-4.65, 7.44, 29.58], [-3.72, 9.3, 27.7], [0.94, 4.65, 27.66], [1.86, 6.52, 25.79], [-4.66, 7.43, 25.8], [-3.72, 9.31, 23.86], [0.95, 4.64, 24.04], [1.72, 5.89, 21.91], [-4.01, 7.31, 21.9]], "largest_force_eV_per_A": 0.013}, "run_times": ["structure search with the learned potential PET-MAD and D3 (128 atoms): 242 s on 16 vCPUs (AMD EPYC).", "r²SCAN+rVV10 relaxation of a slab in our DFT code, 7 runs (48 to 128 atoms): 25 to 425 s each on 16 vCPUs (AMD EPYC, Intel Xeon).", "r²SCAN+rVV10 single point of a slab in our DFT code, 7 runs (48 to 128 atoms): 21 to 588 s each on 16 vCPUs (AMD EPYC, Intel Xeon)."]}